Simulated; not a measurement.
{"formula": "LaYIrPd", "space_group": "F-43m", "property": "plasma frequency and Fermi velocity", "method": {"name": "r²SCAN", "program": "The DFT code and BoltzTraP2 26.3.1", "known_error": "In our tests on 28 metals, its plasma frequencies missed the measured ones by 13% in the median and were mostly too high, most of all in the magnets Fe and FeSn, at 1.7 and 2.6 times the measured."}, "notes": ["BoltzTraP2 interpolated the bands from 84 irreducible k-points. The sums over the Fermi surface are at 300 K, without spin–orbit coupling. The plasma frequency is Drude's, unscreened. All electrons are taken to have one mean free path λ, which isn't calculated. Correlations that make electrons heavier are left out."], "structure": {"cell": {"a": 7.079}, "sites": [["La", "4a", 0, 0, 0], ["Y", "4b", 0.5, 0.5, 0.5], ["Ir", "4c", 0.25, 0.25, 0.25], ["Pd", "4d", 0.75, 0.75, 0.75]], "relaxed_in": "r²SCAN", "starting_structure": "a calculated one from the Alexandria database"}, "values": {"plasma_frequency_eV": 5.09, "rms_fermi_velocity_1e5_m_per_s": 6.3, "resistivity_times_mean_free_path_1e-16_ohm_m2": 12.3}, "ground_state": {"method": "r²SCAN", "program": "dft", "energy_above_hull_meV_per_atom": 91, "magnetic_order": "none"}, "notes_on_the_results": {"notes": ["On their own k-mesh, these sums have 0.55 states per eV and atom at the Fermi level."]}, "run_times": {"this_property": ["r²SCAN single point with band energies, 3 runs (4 atoms, 8×8×8 k-mesh): from 7 s (bands at 35 k-points) to 17 s (bands at 320 k-points) on 4 vCPUs (AMD EPYC), summing to 32 s.", "BoltzTraP2, band interpolation and Boltzmann transport, 2 runs (4 atoms, 2 bands): 6 s (35 irreducible k-points) and 6 s (84 irreducible k-points) on 4 vCPUs (Intel Xeon).", "Together these used 2.9 vCPU-minutes."]}}